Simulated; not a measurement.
{"formula": "BaAl2O(BO3)2", "space_group": "R32", "property": "point defect", "of": {"defect": "La on Ba's site"}, "method": {"name": "r²SCAN supercell at one k-point, searched from several starting structures in PBEsol, relaxed in VASP, given its energies by single points in our DFT code, corrected for its size, and set against HSE06's band edges", "program": "VASP 6.6.1 for the supercells' structures, with our DFT code for their energies, our DFT code for the band edges and the permittivity, and pydefect 0.10.1 for the correction", "known_error": "Twenty donors' levels were 0.15 eV from measured ones on average, but the seven deeper than 0.1 eV were 0.4 off and the worst 1.4; formation energies were 0.5 eV off for Schottky and Frenkel pairs, nearly all in halides, and a like calculation of neutral oxygen vacancies was 0.8 eV off. All those tests but the oxygen vacancies' had VASP's energies for the supercells, and not our DFT code's. The cells weren't relaxed again in our DFT code, which would usually change the energies only slightly."}, "notes": ["Charges from +1 to −3 were calculated, in a supercell of 48 atoms whose images lie 10.0 Å apart. There, at one mean-value k-point, away from Γ, VASP relaxed 20 defect structures with PBEsol, and then, with r²SCAN, the best at each charge that the defect held. A relaxation stops, often at its first step in the second functional, once it is predicted to gain under 4 meV more in the first or 8 meV in the second, and that gain is counted. One that runs out of steps may have up to 50 meV left. The size correction (after Kumagai and Oba) uses a static permittivity of 4.9 to 6.2 by axis.", "Where La has a partly filled d or f shell, its levels are less sure, since r²SCAN misplaces such a shell.", "The remaining notes are on the crystal's structure and ground state.", "The gap in r²SCAN is typically 20 to 30% too narrow, by our tests."], "caution": "Some of these results are doubtful; see the notes after them.", "values": {"host_band_gap_eV": 6.39, "stable_charges": [1, 0], "further_charges_may_be_stable": true, "transition_levels": [{"charges": "+1/0", "above_valence_band_eV": null, "below_conduction_band_eV": null}], "formation_energy_with_fermi_level_at_valence_band_top_eV": {"+1": -2.74, "0": null}, "formation_energy_with_fermi_level_in_mid_gap_eV": 0.46, "growth_for_these_energies": {"favours_the_defect": "most", "chemical_potentials_from_elements_at_0_K_eV": {"La": -3.49, "Ba": -2.66}, "in_equilibrium_with": ["the phases into which the crystal would decompose, in its place", "solid Al₂O₃ from the Materials Project", "solid Ba₇Al₆₄O₁₀₃ from the Materials Project", "solid Ba₆Al₄(B₆O₁₃)(B₆O₁₄)(BO₃)₂", "solid BaLaB₁₂ from the Materials Project", "solid LaBO₃ from the Materials Project"]}, "unpaired_electrons": {"+1": 0, "0": 1}}, "structure": {"cell": {"a": 5.022, "c": 24.519}, "sites": [["Ba", "3a", 0, 0, 0], ["Al", "6c", 0, 0, 0.4315], ["B", "6c", 0, 0, 0.2632], ["O", "3b", 0, 0, 0.5], ["O", "18f", 0.0269, 0.5748, 0.9328]], "relaxed_in": "r²SCAN", "starting_structure": "a calculated one from the Materials Project"}, "ground_state": {"method": "r²SCAN", "program": "our DFT code", "energy_above_hull_meV_per_atom": 18, "magnetic_order": "none"}, "notes_on_the_results": {"notes": ["Aligned by the mean electrostatic potential, HSE06's valence-band top lies 0.82 eV below r²SCAN's, and its conduction-band bottom 0.31 eV above r²SCAN's, whose gap is 5.26 eV with the supercell's settings. Unless it is said below, a deep level stays put while those edges move, so its depth changes by that edge's shift.", "The formation energies and levels are from single points in our DFT code with r²SCAN, at the same k-point, on the structures that VASP relaxed: the perfect cell's and the defect's at charges of +1, 0, −1, −2 and −3, and also as the trapped electron distorts it. The elements' energies are our DFT code's too, as the chemical potentials are. The structures, the spins, the orbitals that decide which states count and the relaxation that follows a capture are VASP's. So are r²SCAN's own gap and band edges above.", "It isn't known whether the defect can turn negative.", "At a charge of +1, it has 12 O at 2.61 to 3.28 Å, where Ba had 12 O at 2.75 to 3.27 Å. At a charge of 0 the defect has the localised electron. 100% of its orbital is on one La. The La's 12 bonds to O, of 2.61 to 3.28 Å, lengthen by between 0.00 and 0.14 Å.", "These energies put the crystal 18 meV per atom above its competing phases of other formulas, which is within the functional's error, so it is taken as level with them, which narrows the chemical potentials' range or fixes them.", "The following capture's numbers are only for information, and aren't settled, since the energy of one of its two charges isn't. At a charge of 0 the defect can capture a hole from the valence-band top, which frees 3.36 eV. The atoms then move, by 1.5 amu^½ Å in mass-weighted distance, and give 0.99 eV to phonons, so the emission peaks at 2.37 eV. Of that relaxation, 0.53 eV is the correction for the cell's size, mostly for the ions' polarisation beyond it. The motion and its forces are only those within the cell. By the forces that set off that motion, the phonons' mean energy is 74 meV, and so the Huang–Rhys factor is 13. That makes the band 0.64 eV wide at half its height in the cold, and 0.68 eV at 300 K. The two states' parabolas cross 1.4 eV up, which is the classical barrier to capture without light. Any error in HSE06's gap passes into these energies.", "At a charge of 0 the electron settles on La, whose empty 4f levels r²SCAN puts too low, so that charge's energy and levels aren't settled.", "These numbers aren't settled, and are only for information. With the Fermi level at the valence-band top, the formation energy came out at 0.62 eV at a charge of 0. A localised carrier's energy is from an orbital of the distorted cell without it, and moves with its band edge from r²SCAN to HSE06. Counted from the valence-band top, the runs put the level (+1/0) at 3.36 eV.", "With the Fermi level at the valence-band top, the formation energy is 8.97 eV at a charge of −1, 15.82 eV at −2 and 22.99 eV at −3. By these runs those charges are never stable, and in a larger cell the defect may not keep them.", "O₂ is taken as no richer than at 1000 K and 1 bar, and all else is at 0 K. With the Fermi level less than 2.74 eV above the valence-band top its energy is below zero, so it would form until it had pushed the Fermi level back.", "Only the nearest neighbours are listed, so longer bonds may be left out. HSE06 often makes so wide a gap too narrow, by a few tenths of an eV or, in the widest, by over 2 eV, so levels may lie further from one edge or both than is given, and one just inside the true gap may be missed. The edges' error also passes into the formation energies of charged states, and of those with a shallow or localised carrier.", "Since r²SCAN puts La's 4f levels too low, the charge of 0 may not be stable at all."]}, "run_times": {"this_property": ["Our DFT code, r²SCAN single point, 8 runs: from 7 s (12 atoms, 64 k-points) to 37 s (48 atoms, 1 k-point) on 4 vCPUs, summing to 3.5 min.", "Our DFT code, HSE06 single point with band energies (12 atoms, 32 k-points, bands at 1 k-point): 22 s on 16 vCPUs (AMD EPYC).", "Our DFT code, r²SCAN single point with band energies, 2 runs (12 atoms, 108 k-points): 10 s (bands at 4 k-points) and 23 s (bands at 14 k-points) on 4 vCPUs.", "Our DFT code, r²SCAN DFPT Γ-point phonons, permittivity and Born charges with their ground state (12 atoms, 64 k-points, further k-points of its own for the field's response): 19 s on 16 vCPUs (AMD EPYC).", "pydefect, finite-size charge corrections, 27 runs: 2 to 5 s each on 4 vCPUs, summing to 83 s.", "Its runs, timed or not, include those on the perfect crystal, and any on an element, but not those behind its hull of competing phases."]}}